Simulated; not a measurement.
{"formula": "Fe3V2Sb(PO4)6", "space_group": "R3", "property": "Bader charges", "method": {"name": "r²SCAN+U (U = 2.5 eV on Fe and 1 eV on V), with Bader's analysis of the density", "program": "our DFT code", "known_error": "In our tests on over 100 crystals, our DFT code's and VASP's mean charges of an element differed by 0.01 e in the median, and by about 0.3 e at most, in perchlorates, where our DFT code's match a calculation with all the electrons."}, "notes": ["Sites are numbered by element in the order of the structure's list, and are given only where an element's atoms differ by 0.05 e or more.", "A Bader charge is not an oxidation state: in a salt it's usually smaller, and in an alloy it also counts how the atoms share the space.", "Our own script averages the atoms' charges, and gives any maximum of the density on a bond between two like atoms of a non-metal or metalloid to those atoms.", "The values leave out spin–orbit coupling.", "The remaining notes are on the crystal's structure and ground state.", "In our tests on oxides, the gap in r²SCAN with a U missed measured ones by 0.5 eV on average, and was about as often too wide as too narrow.", "r²SCAN+U can choose the wrong magnetic order, or give one to a crystal that really has none."], "caution": "Some of these results are doubtful; see the notes after them.", "structure": {"cell": {"a": 8.585, "c": 20.775}, "sites": [["Fe", "3a", 0, 0, 0], ["Fe", "3a", 0, 0, 0.2112], ["Fe", "3a", 0, 0, 0.4983], ["V", "3a", 0, 0, 0.3554], ["V", "3a", 0, 0, 0.8601], ["Sb", "3a", 0, 0, 0.7119], ["P", "9b", 0.0025, 0.2938, 0.1046], ["P", "9b", 0.0387, 0.6696, 0.2706], ["O", "9b", 0.0157, 0.1781, 0.7778], ["O", "9b", 0.0173, 0.8349, 0.2802], ["O", "9b", 0.1359, 0.4662, 0.8326], ["O", "9b", 0.1367, 0.6662, 0.3337], ["O", "9b", 0.1412, 0.4645, 0.7107], ["O", "9b", 0.1455, 0.678, 0.2122], ["O", "9b", 0.1645, 0.4844, 0.0977], ["O", "9b", 0.1675, 0.6871, 0.599]], "relaxed_in": "r²SCAN+U (U = 2.5 eV on Fe and 1 eV on V)", "starting_structure": "a calculated one from the Materials Project"}, "values": {"mean_charges_e": null}, "ground_state": {"method": "r²SCAN+U", "program": "our DFT code", "energy_above_hull_meV_per_atom": 65, "magnetic_order": "ferrimagnetic"}, "notes_on_the_results": {"notes": ["A run for this analysis departs from the ground state's: a moment differs by 4.57 μB. So one of the two isn't converged, or they are in different states. For that reason its figures, which follow, don't count as the crystal's values.", "Bader charges, in e, as each element's mean: Fe +2.07, V +1.62, Sb +3.24, P +3.90 and O −1.50.", "Where an element's atoms differ, their charges by site are: O1 −1.47, O2 −1.52, O3 −1.50, O4 −1.48, O5 −1.51, O6 −1.51, O7 −1.52 and O8 −1.52.", "The atoms' regions have mean volumes, in Å³, of: Fe 7.5, V 11.9, Sb 8.7, P 2.8 and O 15.2."]}, "run_times": {"this_property": ["Our DFT code, r²SCAN+U single point with Bader charges (36 atoms, 108 k-points, spin-polarised): 3.0 min on 16 vCPUs (AMD EPYC)."]}}